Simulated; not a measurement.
{"formula": "EuZrSi3O9", "space_group": "P-6c2", "property": "relaxed structure and formation energy", "method": {"name": "r²SCAN", "program": "dft", "known_error": "On oxides and halides in our tests, it missed measured formation enthalpies by 0.07 eV per atom and volumes by 1% on average. Its competing phases and elements may have used any of our builds. Put on one zero, their energies agreed within 0.13 meV per atom in nine of ten, but about one magnetic run in fifty ended in another state."}, "notes": ["A learned potential took the relaxation's first steps, and DFT finished it. No distortion of lower symmetry was looked for, except any that an order of spins or orbitals brings, so the crystal may be unstable against one.", "The hull is built from a list of measured and predicted phases of these elements, in the same method. Most of those were relaxed by a learned potential and then loosely by DFT, which in a few left the potential's cell as it was.", "In our tests the cohesive energies of 22 transition metals missed by 0.4 eV per atom on average, and a compound carries its elements' errors in proportion.", "A label such as O1 counts that element's sites, in the structure's order.", "Our list of phases has no other structure of this formula, so none was compared.", "r²SCAN can make the volume of a compound of divalent Eu 5% too small.", "r²SCAN can choose the wrong magnetic order, or give one to a crystal that really has none."], "caution": "Some of these results are doubtful; see the notes after them.", "values": {"formation_energy_eV_per_atom": -3.245, "energy_above_hull_meV_per_atom": 12, "cohesive_energy_eV_per_atom": 6.63, "band_gap_eV": 0.94, "gap_is_direct": true, "least_direct_gap_eV": 0.94, "density_g_per_cm3": 4.09, "volume_Å3_per_atom": 13.66, "magnetic_order": "ferromagnetic", "kind_of_order_is_decided_in_this_method": false, "net_moment_μB_per_formula_unit": 7.0, "dimensions_of_bonding": 3, "is_polar": false, "nearest_neighbours_Å": {"Si–O": 1.61, "Zr–O": 2.1, "Eu–O": 2.63}, "neighbours": {"Eu": "6 O at 2.63 Å [6 more O at 3.53 Å]", "Zr": "6 O at 2.10 Å [ZrO₆ octahedron, angles 82 to 95°]", "Si": "4 O (2 at 1.61 and 2 at 1.63 Å) [SiO₄ tetrahedron, angles 107 to 113°]", "O1": "2 Si at 1.63 Å (133° apart)", "O2": "1 Si at 1.61 Å, 1 Zr at 2.10 Å (Si–O–Zr 133°) and 1 Eu at 2.63 Å"}, "shortest_distances_of_other_pairs_Å": {"Si–Si": 2.99, "Zr–Si": 3.41, "Eu–Si": 3.69, "Eu–Zr": 3.82}, "lowest_mixture_of_other_formulas": [{"formula": "ZrSiO4", "space_group": "I4_1/amd", "share_of_atoms": 0.429, "formation_energy_eV_per_atom": -3.422, "structure_is_from": "the Materials Project"}, {"formula": "EuSiO3", "space_group": "C2/c", "share_of_atoms": 0.357, "formation_energy_eV_per_atom": -3.201, "structure_is_by_analogy": true}, {"formula": "SiO2", "space_group": "P3_221", "share_of_atoms": 0.214, "formation_energy_eV_per_atom": -3.021, "structure_is_from": "the Materials Project"}], "energy_above_that_mixture_meV_per_atom": 12}, "structure": {"cell": {"a": 6.62, "c": 10.076}, "sites": [["Eu", "2a", 0, 0, 0], ["Zr", "2c", "1/3", "2/3", 0], ["Si", "6k", 0.4311, 0.0533, 0.25], ["O", "6k", 0.4203, 0.2941, 0.25], ["O", "12l", 0.0866, 0.3904, 0.1161]], "relaxed_in": "r²SCAN", "before_relaxation": {"source": "a guess, made by putting other elements into another crystal's structure, and relaxing or resizing it with learned potentials", "space_group": "P-6c2", "cell": {"a": 6.655, "c": 10}, "sites": [["Eu", "2a", 0, 0, 0], ["Zr", "2c", "1/3", "2/3", 0], ["Si", "6k", 0.4322, 0.0543, 0.25], ["O", "6k", 0.4216, 0.294, 0.25], ["O", "12l", 0.0859, 0.3918, 0.1155]]}}, "notes_on_the_results": {"notes": ["The lowest orders that were compared lie within 1 meV per magnetic atom of each other, so in this method the crystal would order only below about 10 K, if at all, unless other pairs of spins couple more strongly.", "Through its 6 O, Eu shares edges with 3 Zr, and corners with 6 Si. Through its 6 O, Zr shares edges with 3 Eu, and corners with 6 Si. Through its 4 O, Si shares corners with 2 Eu, 2 Zr and 2 Si (Si–O–Si 133°).", "The formation energy is relative to distorted bcc Eu (antiferromagnetic in r²SCAN), ω-Zr (lower in r²SCAN than its usual form), diamond Si and O₂ molecules.", "The relaxed crystal is itself among the listed phases, one built by analogy with a form of BaZrSi₃O₉.", "The magnetic order is undecided, since the lowest states are too close to rank with confidence.", "The gap depends on the order: in r²SCAN and on the same k-points, another state, with opposed spins and no net moment, has a gap that is 0.07 eV wider.", "The band gap is direct, at Γ. Both edges of the gap belong to the majority spin. The valence bands are as high at K, to within 0.01 eV. r²SCAN puts europium's filled 4f states too high, so the real gap may be much wider than r²SCAN's."]}, "run_times": {"relaxation_and_ground_state": ["The learned potential PET-OMat, first guess at the structure, which DFT may not use (28 atoms): 14 s on 4 vCPUs (AMD EPYC).", "r²SCAN single point, 4 runs (28 atoms, spin-polarised): from 46 s (48 k-points) to 66 s (4×4×4 k-mesh, light settings) on 4 vCPUs (Intel Xeon), summing to 3.7 min.", "r²SCAN single point, 7 runs (spin-polarised): from 23 s (28 atoms, 144 k-points) to 1.9 min (56 atoms, 72 k-points) on 16 vCPUs (Intel Xeon), summing to 6.0 min.", "r²SCAN relaxation (28 atoms, 75 k-points, spin-polarised, 5 steps): 26 s on 16 vCPUs (Intel Xeon).", "r²SCAN single point with band energies, 2 runs (28 atoms, 144 k-points, spin-polarised): 24 s (bands at 12 k-points) and 89 s (bands at 49 k-points) on 16 vCPUs (Intel Xeon).", "Together these used 2.5 vCPU-hours."]}}